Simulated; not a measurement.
{"formula": "Tl2CeS3", "space_group": "C2/m", "property": "band gap under pressure", "method": {"name": "r²SCAN+rVV10, from cells of slightly less and more volume with the shape and atoms relaxed, at 0 K", "program": "dft", "known_error": "In our tests of r²SCAN on nine mostly stiff crystals without moments, the gap's dE/d ln V was on average 1.0 eV from the measured one and its dE/dP 7 meV per GPa, though a soft crystal's error per GPa can be many times that."}, "notes": ["The slopes leave out spin–orbit coupling, which can change them.", "The remaining notes are on the crystal's structure and ground state.", "r²SCAN leaves the 4f electron of trivalent Ce at the Fermi level, which can make an insulator a metal. A partly filled 4f shell has several states in r²SCAN, and a calculation can end in one that is up to 0.1 eV per atom above the lowest.", "Without spin–orbit coupling, a narrow gap in r²SCAN+rVV10 of a compound of Sb, Te, Hg or Tl can be too wide as well as too narrow."], "caution": "The crystal's structure or ground state is in some doubt; see the notes after the results.", "values": {"gap_slope_with_pressure_meV_per_GPa": -47.3, "gap_slope_with_log_volume_eV": 1.9, "least_direct_gap_slope_with_log_volume_eV": 1.9, "hydrostatic_bulk_modulus_GPa": 40.2}, "structure": {"cell": {"a": 7.326, "b": 12.382, "c": 7.62, "beta": 107.42}, "sites": [["Tl", "2a", 0, 0, 0], ["Tl", "2d", 0, 0.5, 0.5], ["Tl", "4g", 0, 0.3487, 0], ["Ce", "4h", 0, 0.1692, 0.5], ["S", "4i", 0.191, 0, 0.6973], ["S", "8j", 0.2371, 0.1892, 0.2817]], "relaxed_in": "r²SCAN+rVV10", "starting_structure": "a calculated one from the Alexandria database"}, "ground_state": {"method": "r²SCAN+rVV10", "program": "dft", "energy_above_hull_meV_per_atom": 25, "band_gap_eV": 0.54, "band_gap_with_spin_orbit_eV": 0.46, "magnetic_order": "none"}, "notes_on_the_results": {"notes": ["With 2% less and more volume (steps of 0.02 in ln V), and the shape and atoms relaxed, the pressure changes by +0.84 and −0.77 GPa, which is a bulk modulus of 40.2 GPa. Each 1% of volume changes a by 0.21%, b by 0.40% and c by 0.42%, and the angles too.", "The r²SCAN+rVV10 gap changes by −38 meV when squeezed and by +38 meV when stretched, so dE/d ln V is 1.90 eV and dE/dP is −47.3 meV per GPa.", "The least direct gap changes by −38 meV when squeezed and by +38 meV when stretched, so its dE/d ln V is 1.90 eV and its dE/dP is −47.2 meV per GPa.", "The remaining notes are on the crystal's structure and ground state.", "Its Ce comes out tetravalent, with no moment, which is doubtful in a compound without N, O, F or Cl: in our tests Ce was trivalent in all 30 such compounds that had a gap and a measured structure, though most of their formulas ask for that. So the real crystal, if it exists, may have moments on Ce, and then a narrower gap or none, whatever the method's usual error."]}, "run_times": {"this_property": ["r²SCAN+rVV10 relaxation in a fixed cell, 7 runs (12 atoms, 135 k-points): from 9 s (1 step) to 27 s (3 steps) on 16 vCPUs (Intel Xeon), summing to 2.4 min.", "r²SCAN+rVV10 single point with band energies, 3 runs (12 atoms, 84 k-points, bands at 59 k-points): 9 to 19 s each on 16 vCPUs (Intel Xeon), summing to 40 s.", "Together these used 48 vCPU-minutes."]}}